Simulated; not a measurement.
{"series": "Knocking an atom off a bare surface, along the normal (class: silicide)", "what_changes": "the material, its face and the atom", "about": "These values are gathered from the members' own records, and the series may have further members that aren't given here. A pair of members is compared in the methods that have both. The methods disagree on it if two put it in opposite orders, each by more than any stated margin, and it's otherwise too close to tell if one is within that margin. Signs are counted likewise. A percentage is null where the mean size is within the margin. Agreement between methods doesn't show that they're right.", "quantities": [{"quantity": "the least kick that takes it off, in eV", "methods_and_checks": ["Molecular dynamics in r²SCAN in VASP, on few k-points, with each threshold found to within 3%. Where surfaces are compared, each has one site, chosen for its few bonds to the host, and beside a foreign atom if any is. It needn't be the easiest site. A group's atoms all get the same velocity, and the threshold for a recoil of just one of them could be quite different. A sample was searched again in other functionals. Three thresholds in r²SCAN were checked against electron-beam damage. A threshold's largest part is the energy to free an atom, which was checked by 24 elements' cohesive energies, without zero-point or spin–orbit terms. In r²SCAN those are a mean of 0.36 eV (6%) off, and the differences between elements 0.51 eV (25%), of which 94% have the right sign. The three thresholds meet the marks that were set beforehand, and those differences miss theirs, of 20%. Neither check has a surface of this sort, so it's unchecked."], "members": [{"member": "bare C54-TiSi₂(001): Si from atom 80, with 7 bonds to Si and Ti", "r²SCAN": 5.79}, {"member": "bare C54-TiSi₂(001): Ti from atom 72, with 10 bonds to Si and Ti", "r²SCAN": 6.94}, {"member": "bare CoSi₂(111), ending in a Si–Co–Si trilayer: Co from atom 63, with 7 bonds to Si", "r²SCAN": 7.07}, {"member": "bare CoSi₂(111), ending in a Si–Co–Si trilayer: Si from atom 72, with 6 bonds to Co and Si", "r²SCAN": 6.8}, {"member": "bare NiSi(010), in the setting Pnma, whose b is the shortest axis: Ni from atom 65, with 7 bonds to Ni and Si", "r²SCAN": 7.44}, {"member": "bare NiSi(010), in the setting Pnma, whose b is the shortest axis: Si from atom 72, with 5 bonds to Ni and Si", "note": "After a weaker kick it comes back while moving fast sideways, and might then bounce off.", "r²SCAN": 7.02}]}, {"quantity": "the frozen removal energy, in eV", "methods_and_checks": ["In VASP, on few k-points. The energy to take the kicked atoms far away with every atom frozen, theirs and the slab's, as single points on the r²SCAN structure. The slab and the free atoms are each neutral, and each the lowest that a few starting spins led to. The other methods start from r²SCAN's electronic states, and only rVV10 has long-range dispersion. Nothing relaxes, so it's more than a desorption energy. It can't be measured."], "members": [{"member": "bare C54-TiSi₂(001): Si from atom 80, with 7 bonds to Si and Ti", "r²SCAN": 5.42, "r²SCAN+rVV10": 5.64, "PBEsol": 6.12, "RPBE": 4.98}, {"member": "bare C54-TiSi₂(001): Ti from atom 72, with 10 bonds to Si and Ti", "r²SCAN": 6.58, "r²SCAN+rVV10": 6.82, "PBEsol": 7.75, "RPBE": 6.51}, {"member": "bare CoSi₂(111), ending in a Si–Co–Si trilayer: Co from atom 63, with 7 bonds to Si", "r²SCAN": 6.38, "r²SCAN+rVV10": 6.6, "PBEsol": 7.75, "RPBE": 5.97}, {"member": "bare CoSi₂(111), ending in a Si–Co–Si trilayer: Si from atom 72, with 6 bonds to Co and Si", "r²SCAN": 6.19, "r²SCAN+rVV10": 6.42, "PBEsol": 6.65, "RPBE": 5.4}, {"member": "bare NiSi(010), in the setting Pnma, whose b is the shortest axis: Ni from atom 65, with 7 bonds to Ni and Si", "r²SCAN": 5.96, "r²SCAN+rVV10": 6.17, "PBEsol": 6.79, "RPBE": 5.33}, {"member": "bare NiSi(010), in the setting Pnma, whose b is the shortest axis: Si from atom 72, with 5 bonds to Ni and Si", "r²SCAN": 6.17, "r²SCAN+rVV10": 6.41, "PBEsol": 6.63, "RPBE": 5.37}], "agreement": {"margin": 0.1, "all methods": {"on_each_member's_sign": {"agree": 6, "disagree": 0}, "on_each_pair's_order": {"agree": 11, "disagree": 2, "too_close_to_tell": 2}}, "r²SCAN+rVV10 against r²SCAN": {"on_each_member's_sign": {"agree": 6, "disagree": 0}, "on_each_pair's_order": {"agree": 14, "disagree": 0, "too_close_to_tell": 1}, "mean_difference": 0.227, "mean_absolute_difference_as_percent_of_the_mean_size": 3.7, "mean_absolute_difference_in_changes_between_members_as_percent_of_their_mean_size": 3.1}, "PBEsol against r²SCAN": {"on_each_member's_sign": {"agree": 6, "disagree": 0}, "on_each_pair's_order": {"agree": 11, "disagree": 2, "too_close_to_tell": 2}, "mean_difference": 0.832, "mean_absolute_difference_as_percent_of_the_mean_size": 13.6, "mean_absolute_difference_in_changes_between_members_as_percent_of_their_mean_size": 96.2}, "RPBE against r²SCAN": {"on_each_member's_sign": {"agree": 6, "disagree": 0}, "on_each_pair's_order": {"agree": 12, "disagree": 0, "too_close_to_tell": 3}, "mean_difference": -0.523, "mean_absolute_difference_as_percent_of_the_mean_size": 8.6, "mean_absolute_difference_in_changes_between_members_as_percent_of_their_mean_size": 70.3}}}]}